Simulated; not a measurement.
{"formula": "LiAlSnO4", "space_group": "Imma", "property": "band gap", "method": {"name": "HSE06, without phonons or spin–orbit coupling, but for the values that name the coupling", "program": "dft", "known_error": "In our tests on crystals other than halides to which it gave 4 to 6 eV, HSE06 missed 14 measured band gaps by 0.4 eV on average, nearly always too narrow, and 28 edges of absorption by as much, either way."}, "notes": ["The change that spin–orbit coupling makes to the gap is from HSE06 made self-consistent with it."], "values": {"band_gap_eV": 4.87, "gap_type": "direct", "valence_top_at": "Γ", "conduction_bottom_at": "Γ", "least_direct_gap_eV": 4.87, "band_gap_with_spin_orbit_eV": 4.87, "least_direct_gap_with_spin_orbit_eV": 4.87}, "structure": {"cell": {"a": 5.751, "b": 6.192, "c": 8.39}, "sites": [["Li", "4e", 0, 0.25, 0.6282], ["Al", "4c", 0.25, 0.25, 0.25], ["Sn", "4a", 0, 0, 0], ["O", "8h", 0, 0.0405, 0.2427], ["O", "8i", 0.2387, 0.25, 0.0173]], "relaxed_in": "r²SCAN", "starting_structure": "a calculated one from the Alexandria database"}, "ground_state": {"method": "r²SCAN", "program": "dft", "energy_above_hull_meV_per_atom": 57, "band_gap_eV": 3.89, "band_gap_with_spin_orbit_eV": 3.89, "magnetic_order": "none"}, "run_times": {"this_property": ["HSE06 single point with band energies (14 atoms, 45 k-points, bands at 5 k-points): 15 s on 16 vCPUs (Intel Xeon).", "HSE06 single point (14 atoms, 3×3×3 k-mesh): 13 s on 16 vCPUs (Intel Xeon).", "HSE06+SOC single point (14 atoms, 3×3×3 k-mesh): 44 s on 16 vCPUs (Intel Xeon).", "Together these used 19 vCPU-minutes."]}}